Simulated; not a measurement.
{"formula": "W7Mo4Cr", "space_group": "P1", "property": "electric field gradients and quadrupole couplings", "method": {"name": "r²SCAN", "program": "dft", "known_error": "In our tests on 74 crystals, none a known magnet or with a U, 83 quadrupole couplings lay typically 10% from the measured ones, but small ones can be far off, and in four salts with nearly degenerate d orbitals Fe's Mössbauer splittings were mostly 1.6 to 3 times too large."}, "notes": ["The gradients are for atoms at rest. Vzz is the tensor's principal value of largest size. A coupling is the size of eQVzz/h, for the isotope's tabulated quadrupole moment Q (Stone, IAEA, INDC(NDS)-0833, 2021). A site's number counts its element's sites in the structure's order.", "Spin–orbit coupling is left out, which can move the gradients at and beside W. In our tests it moved some heavy elements' by next to nothing, and Bi's in Bi₂Se₃ by over half.", "We haven't compared a gradient at W1, W2, W3, W4, W5 and W7 with measurement, so the known error doesn't cover it.", "The gradients are those of the magnetic state, whose order, uneven filling of the orbitals or slight distortion can give a site a gradient or an asymmetry that the structure's symmetry forbids. Where it makes a site's atoms differ, the largest is given. An NQR line leaves out the hyperfine field of that order, which would split it.", "The remaining notes are on the crystal's structure and ground state.", "r²SCAN puts the magnetic metals Cr, Fe and Co too low in energy beside many of their compounds, so one that has been made can seem unstable, most of all where that element is among its competing phases.", "r²SCAN can give a metal moments that are too large, or that the real one lacks, and can choose the wrong order."], "caution": "Some of these results are doubtful; see the notes after them.", "values": {"sites": {"W1": {"Vzz_1e21_V_per_m2": 5.48, "asymmetry": 0.41}, "W2": {"Vzz_1e21_V_per_m2": 3.69, "asymmetry": 0.5}, "W3": {"Vzz_1e21_V_per_m2": -1.13, "asymmetry": 0.34}, "W4": {"Vzz_1e21_V_per_m2": -2.25, "asymmetry": 0.31}, "W5": {"Vzz_1e21_V_per_m2": 3.47, "asymmetry": 0.26}, "W6": {"Vzz_1e21_V_per_m2": null}, "W7": {"Vzz_1e21_V_per_m2": 4.75, "asymmetry": 0.06}, "Mo1": {"Vzz_1e21_V_per_m2": -0.81, "asymmetry": 0.84, "isotope": "95Mo", "quadrupole_coupling_size_MHz": 0.429, "highest_NQR_line_MHz": 0.116}, "Mo2": {"Vzz_1e21_V_per_m2": 1.11, "asymmetry": 0.21, "isotope": "95Mo", "quadrupole_coupling_size_MHz": 0.59, "highest_NQR_line_MHz": 0.175}, "Mo3": {"Vzz_1e21_V_per_m2": -1.64, "asymmetry": 0.56, "isotope": "95Mo", "quadrupole_coupling_size_MHz": 0.873, "highest_NQR_line_MHz": 0.248}, "Mo4": {"Vzz_1e21_V_per_m2": 1.63, "asymmetry": 0.79, "isotope": "95Mo", "quadrupole_coupling_size_MHz": 0.869, "highest_NQR_line_MHz": 0.238}, "Cr": {"Vzz_1e21_V_per_m2": 1.1, "asymmetry": 0.31, "Vzz_axis": "towards a neighbouring Cr", "isotope": "53Cr", "quadrupole_coupling_size_MHz": 3.99, "highest_NQR_line_MHz": 2.03}}}, "structure": {"cell": {"a": 2.726, "b": 7.707, "c": 9.298, "alpha": 106.05, "beta": 95.62, "gamma": 89.99}, "sites": [["W", "1a", 0, 0, 0], ["W", "1a", 0.0839, 0.5781, 0.2472], ["W", "1a", 0.1715, 0.1644, 0.5002], ["W", "1a", 0.2547, 0.7473, 0.751], ["W", "1a", 0.7487, 0.2481, 0.2469], ["W", "1a", 0.8323, 0.8308, 0.5002], ["W", "1a", 0.9153, 0.4132, 0.7536], ["Mo", "1a", 0.4181, 0.9138, 0.2495], ["Mo", "1a", 0.5003, 0.4971, 0.5002], ["Mo", "1a", 0.5875, 0.0835, 0.7531], ["Mo", "1a", 0.6691, 0.6609, 0.0002], ["Cr", "1a", 0.3356, 0.3306, 0.0006]], "relaxed_in": "r²SCAN", "starting_structure": "a calculated one from the Alexandria database"}, "ground_state": {"method": "r²SCAN", "program": "dft", "energy_above_hull_meV_per_atom": 56, "magnetic_order": "antiferromagnetic"}, "notes_on_the_results": {"notes": ["In 10²¹ V/m², Vzz comes out as −1.01 (asymmetry 0.97) at W6. That isn't given as a value, since it changes much with the k-points.", "By Löwdin's projections, Cr's d orbitals hold 5.06 electrons, and dxy + dx²−y² − (dxz + dyz)/2 − dz² is +0.04, with z along the axis of Vzz. These counts move charge from anions to cations, so they compare only between sites with like neighbours, and to about 0.03 electron. A positive imbalance makes Vzz more positive, but uneven p orbitals, which aren't counted, often outweigh it.", "At W1, W2, W3, W4, W5, W7, Mo1, Mo2, Mo3 and Mo4, a coarser mesh of k-points may change the gradient by up to a quarter, or by 0.04 × 10²¹ V/m² where it is small.", "Where the asymmetry is near 1, Vzz's sign and axis say little."]}, "run_times": {"this_property": ["r²SCAN single point with electric field gradients, 2 runs (24 atoms, spin-polarised): 7.9 min (270 k-points) and 66 min (504 k-points) on 16 vCPUs (AMD EPYC).", "r²SCAN single point (24 atoms, 270 k-points, spin-polarised): 11 min on 16 vCPUs (AMD EPYC).", "Together these used 23 vCPU-hours."]}}